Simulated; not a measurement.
{"formula": "FeNi3Ge", "space_group": "C2/c", "property": "electric field gradients and quadrupole couplings", "method": {"name": "r²SCAN", "program": "our DFT code", "known_error": "In our tests on 74 crystals, none a known magnet or with a U, 83 quadrupole couplings lay typically 10% from the measured ones, but small ones can be far off, and in four salts with nearly degenerate d orbitals Fe's Mössbauer splittings were mostly 1.6 to 3 times too large."}, "notes": ["The gradients are for atoms at rest. Vzz is the tensor's principal value of largest size. A coupling is the size of eQVzz/h, for the isotope's tabulated quadrupole moment Q (Stone, IAEA, INDC(NDS)-0833, 2021). A site's number counts its element's sites in the structure's order.", "The gradients are those of the magnetic state, whose order, uneven filling of the orbitals or slight distortion can give a site a gradient or an asymmetry that the structure's symmetry forbids. Where it makes a site's atoms differ, the largest is given. An NQR line leaves out the hyperfine field of that order, which would split it.", "The remaining notes are on the crystal's structure and ground state.", "r²SCAN puts the magnetic metals Cr, Fe and Co too low in energy beside many of their compounds, so one that has been made can seem unstable, most of all where that element is among its competing phases.", "r²SCAN can give a metal moments that are too large, or that the real one lacks, and can choose the wrong order."], "caution": "Some of these results are doubtful; see the notes after them.", "structure": {"cell": {"a": 4.251, "b": 12.976, "c": 4.246, "beta": 103.82}, "sites": [["Fe", "4e", 0, 0.1446, 0.25], ["Ni", "4e", 0, 0.5535, 0.25], ["Ni", "4e", 0, 0.7502, 0.25], ["Ni", "4e", 0, 0.9484, 0.25], ["Ge", "4e", 0, 0.3572, 0.25]], "relaxed_in": "r²SCAN", "starting_structure": "a calculated one from the Alexandria database"}, "values": {"sites": {"Fe": {"Vzz_1e21_V_per_m2": 1.48, "asymmetry": 0.08}, "Ni1": {"Vzz_1e21_V_per_m2": 0.84, "asymmetry": 0.18, "isotope": "61Ni", "quadrupole_coupling_size_MHz": 3.3, "highest_NQR_line_MHz": 1.66}, "Ni2": {"Vzz_1e21_V_per_m2": 1.39, "asymmetry": 0.69, "isotope": "61Ni", "quadrupole_coupling_size_MHz": 5.44, "highest_NQR_line_MHz": 2.93}, "Ni3": {"Vzz_1e21_V_per_m2": 2.08, "asymmetry": 0.39, "isotope": "61Ni", "quadrupole_coupling_size_MHz": 8.14, "highest_NQR_line_MHz": 4.17}, "Ge": {"Vzz_1e21_V_per_m2": -1.36, "asymmetry": 0.23, "Vzz_axis": "at 47° to its shortest bond (to Ni)", "isotope": "73Ge", "quadrupole_coupling_size_MHz": 6.45, "highest_NQR_line_MHz": 1.07}}}, "ground_state": {"method": "r²SCAN", "program": "our DFT code", "energy_above_hull_meV_per_atom": 41, "magnetic_order": "ferromagnetic"}, "notes_on_the_results": {"notes": ["By Löwdin's projections, Ge's p orbital along the axis of Vzz holds 1.15 electrons, and the two across it 1.14 each on average. These counts move charge from anions to cations, so they compare only between sites with like neighbours, and to about 0.03 electron. In our tests an imbalance of under 0.2 electron followed the gradient poorly.", "The gradient at Ni1, Ni2 and Ni3 is less sure than the known error says. In our repeats of gradients over 0.3 × 10²¹ V/m² that passed our other checks, our DFT code's and VASP's sizes differed by over a quarter at 17 of 48 sites of Ni and 12 of 44 of Ir, against 4% of all others.", "At Fe, Ni1, Ni2 and Ni3, a coarser mesh of k-points may change the gradient by up to a quarter, or by 0.04 × 10²¹ V/m² where it is small."]}, "run_times": {"this_property": ["Our DFT code, r²SCAN single point with electric field gradients, 2 runs (10 atoms, spin-polarised): 2.5 min (1,625 k-points) and 3.9 min (3,600 k-points) on 16 vCPUs (AMD EPYC).", "Our DFT code, r²SCAN single point (10 atoms, 768 k-points, spin-polarised): 1.9 min on 16 vCPUs (AMD EPYC).", "Together these used 2.2 vCPU-hours."]}}